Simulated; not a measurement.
{"formula": "Ta4W5Mo4", "space_group": "C2/m", "property": "relaxed structure and formation energy", "method": {"name": "r²SCAN", "program": "dft", "known_error": "On alloys and other crystals with few anions or none in our tests, it missed measured formation enthalpies by 0.05 eV per atom and volumes by 1.5% on average. Its competing phases and elements may have used any of our builds. Put on one zero, their energies agreed within 0.13 meV per atom in nine of ten, but about one magnetic run in fifty ended in another state."}, "notes": ["A learned potential took the relaxation's first steps, and DFT finished it. No distortion of lower symmetry was looked for, except any that an order of spins or orbitals brings, so the crystal may be unstable against one.", "The values with spin–orbit coupling rest on a further run, with no atom moved. All the others leave it out.", "The hull is built from a list of measured and predicted phases of these elements, in the same method. Most of those were relaxed by a learned potential and then loosely by DFT, which in a few left the potential's cell as it was.", "In our tests the cohesive energies of 22 transition metals missed by 0.4 eV per atom on average, and a compound carries its elements' errors in proportion.", "The states at the Fermi level are averaged over about 0.1 eV.", "A label such as Ta1 counts that element's sites, in the structure's order.", "The formation energy is relative to bcc Ta, bcc W and bcc Mo.", "Our list of phases has no other structure of this formula, so none was compared."], "structure": {"cell": {"a": 13.188, "b": 4.527, "c": 8.319, "beta": 121.11}, "sites": [["Ta", "4i", 0.0764, 0, 0.6982], ["Ta", "4i", 0.3811, 0, 0.4615], ["W", "2a", 0, 0, 0], ["W", "4i", 0.3098, 0, 0.7707], ["W", "4i", 0.4604, 0, 0.1482], ["Mo", "4i", 0.1537, 0, 0.3821], ["Mo", "4i", 0.2307, 0, 0.076]], "relaxed_in": "r²SCAN", "before_relaxation": {"source": "a calculated one from the Alexandria database", "space_group": "C2/m", "cell": {"a": 13.245, "b": 4.545, "c": 8.347, "beta": 120.97}, "sites": [["Ta", "4i", 0.0766, 0, 0.698], ["Ta", "4i", 0.3813, 0, 0.4615], ["W", "2a", 0, 0, 0], ["W", "4i", 0.3097, 0, 0.7709], ["W", "4i", 0.4604, 0, 0.1486], ["Mo", "4i", 0.1536, 0, 0.3823], ["Mo", "4i", 0.2307, 0, 0.0763]]}}, "values": {"formation_energy_eV_per_atom": -0.102, "energy_above_hull_meV_per_atom": 50, "cohesive_energy_eV_per_atom": 7.35, "band_gap_eV": 0.0, "states_at_fermi_level_per_eV_per_atom": 0.42, "unenhanced_sommerfeld_coefficient_mJ_per_K2_per_mol_of_atoms": 1.0, "density_g_per_cm3": 15.83, "volume_Å3_per_atom": 16.35, "magnetic_order": "none", "formation_energy_with_spin_orbit_eV_per_atom": -0.1, "band_gap_with_spin_orbit_eV": 0.0, "states_at_fermi_level_with_spin_orbit_per_eV_per_atom": 0.43, "dimensions_of_bonding": 3, "is_polar": false, "nearest_neighbours_Å": {"W–W": 2.71, "Ta–Mo": 2.72, "W–Mo": 2.75}, "neighbours": {"Ta1": "5 Mo (2 at 2.72 to 2.75 and 3 at 3.19 to 3.27 Å), 4 W (2 at 2.76, 1 at 2.81 and 1 at 3.15 Å) and 5 Ta (2 at 2.82, 1 at 2.84 and 2 at 3.22 Å)", "Ta2": "4 Mo (1 at 2.72, 2 at 2.76 and 1 at 2.77 Å), 5 W (1 at 2.81 and 4 at 3.16 to 3.27 Å) and 5 Ta (2 at 2.82, 1 at 2.86 and 2 at 3.22 Å)", "W1": "4 Mo (2 at 2.75 and 2 at 2.77 Å), 8 W (4 at 2.75 and 4 at 3.18 Å) and 2 Ta at 3.15 Å", "W2": "4 W (1 at 2.71, 1 at 2.74 and 2 at 3.18 Å), 6 Mo (5 at 2.76 to 2.79 and 1 at 3.20 Å) and 4 Ta (1 at 2.81, 1 at 3.16 and 2 at 3.19 Å)", "W3": "5 W (4 at 2.71 to 2.75 and 1 at 3.14 Å), 4 Ta (2 at 2.76, 1 at 2.81 and 1 at 3.27 Å) and 5 Mo (1 at 2.77, 2 at 3.18 and 2 at 3.21 Å)", "Mo1": "5 Ta (4 at 2.72 to 2.76 and 1 at 3.27 Å), 6 W (4 at 2.75 to 2.79 and 2 at 3.21 Å) and 3 Mo (1 at 3.19 and 2 at 3.21 Å)", "Mo2": "4 Ta (1 at 2.72, 1 at 2.77 and 2 at 3.19 Å), 3 Mo (2 at 2.76 and 1 at 3.19 Å) and 7 W (4 at 2.77 to 2.78 and 3 at 3.18 to 3.20 Å)"}, "lowest_mixture_of_other_formulas": [{"formula": "Ta3W2Mo3", "space_group": "Immm", "share_of_atoms": 0.635, "formation_energy_eV_per_atom": -0.181, "structure_is_by_analogy": true}, {"formula": "TaW5", "space_group": "Cmmm", "share_of_atoms": 0.208, "formation_energy_eV_per_atom": -0.076, "structure_is_from": "Alexandria"}, {"formula": "Ta2W3Mo4", "space_group": "P-3m1", "share_of_atoms": 0.156, "formation_energy_eV_per_atom": -0.131, "structure_is_from": "Alexandria"}], "energy_above_that_mixture_meV_per_atom": 50}, "notes_on_the_results": {"notes": ["No lower state came from starting with parallel spins."]}, "run_times": {"relaxation_and_ground_state": ["The learned potential PET-MAD, first guess at the structure, which DFT may not use (13 atoms): 9 s on 4 vCPUs (Intel Xeon).", "r²SCAN single point, 2 runs (13 atoms): 18 s (45 k-points, spin-polarised) and 20 s (189 k-points, light settings) on 4 vCPUs (Intel Xeon).", "r²SCAN single point, 3 runs (13 atoms): from 9 s (189 k-points, spin-polarised, light settings) to 31 s (450 k-points) on 16 vCPUs, summing to 50 s.", "r²SCAN relaxation, 2 runs (13 atoms): 12 s (192 k-points, 7 steps) and 60 s (450 k-points, 5 steps) on 16 vCPUs.", "r²SCAN single point with band energies (13 atoms, 225 k-points, bands at 315 k-points): 21 s on 16 vCPUs (AMD EPYC).", "r²SCAN single point with density of states (13 atoms, 108 k-points, 864-point k-mesh for the density of states): 16 s on 16 vCPUs (Intel Xeon).", "r²SCAN+SOC single point with density of states (13 atoms, 108 k-points, 864-point k-mesh for the density of states): 77 s on 16 vCPUs (Intel Xeon).", "Together these used 66 vCPU-minutes."]}}